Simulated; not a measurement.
{"formula": "Li3CeS3", "space_group": "R-3", "property": "refractive index and optical absorption", "method": {"name": "r²SCAN by independent particles, moved to HSE06's gap, without excitons, local fields, phonons or spin–orbit coupling", "program": "dft", "known_error": "We have no test on magnets, and in our tests on 54 other crystals with direct gaps over 1.2 eV, it missed the refractive index measured below the gap by 3% on average."}, "notes": ["Spin–orbit coupling, which is left out, splits a partly filled f shell, and may change the gap and this spectrum markedly.", "The onsets share the error of HSE06's gap. We have no test on such magnets, and in our tests on 44 magnetic insulators of 3d metals HSE06 missed the measured gap by 0.7 eV on average.", "Coordinates of k are in the reciprocal axes of the conventional cell.", "The remaining notes are on the crystal's structure and ground state.", "r²SCAN leaves the 4f electron of trivalent Ce at the Fermi level, which can make an insulator a metal. A partly filled 4f shell has several states in r²SCAN, and a calculation can end in one that is up to 0.1 eV per atom above the lowest.", "r²SCAN can choose the wrong magnetic order, or give one to a crystal that really has none."], "caution": "Some of these results are doubtful; see the notes after them.", "values": {"refractive_index_at_long_wavelengths": 1.95, "electronic_permittivity": 3.8, "refractive_index_at_589_nm": 1.99, "refractive_index_at_589_nm_by_polarisation": {"across c": 1.99, "along c": 2.0}, "birefringence_at_long_wavelengths": 0.015, "birefringence_at_589_nm": 0.014, "abbe_number": 31, "onset_of_direct_absorption_at_1_per_μm_eV": 3.48, "onset_above_band_gap_eV": 0.04, "onset_of_direct_absorption_at_10_per_μm_eV": 5.88, "direct_absorption_at_589_nm_per_μm": 0, "efficiency_of_an_ideal_solar_cell_0.5_μm_thick_by_direct_absorption_percent": 0.8}, "structure": {"cell": {"a": 7.117, "c": 19.941}, "sites": [["Li", "18f", 0.0102, 0.3076, 0.1234], ["Ce", "6c", 0, 0, 0.3335], ["S", "18f", 0.0038, 0.3625, 0.9136]], "relaxed_in": "r²SCAN", "starting_structure": "a calculated one from the Alexandria database"}, "ground_state": {"method": "r²SCAN", "program": "dft", "energy_above_hull_meV_per_atom": 29, "magnetic_order": "ferromagnetic", "kind_of_order_is_decided_in_this_method": false}, "notes_on_the_results": {"notes": ["Every transition is moved up by 2.51 eV, which makes the least direct gap 3.47 eV, as in HSE06. The band gap in HSE06 is 3.44 eV, and without phonons nothing is absorbed between the two.", "The transition across r²SCAN's least direct gap, at a point near k = (0.03, 0.25, 1.11), is forbidden or nearly so: its Kane energy 2|p|²/m is under 0.01 eV. No transition at that point up to 3.0 eV higher has a mean Kane energy of 1 eV.", "The polarisations' onsets lie close together: their spread, from where one reaches 1 per μm to where all do, is 0.01 eV.", "Up to 10 eV, the mean ε₂, smoothed by 0.1 eV, has peaks of 0.23 at 4.2 eV and 6.0 at 6.9 eV.", "The shift exceeds the gap that it corrects, so the strength of the absorption near the edge is uncertain. Where that absorption is strong, the index is uncertain too, even at long wavelengths. In a magnet one shift for all transitions is crude, and those within an ion's own shell, which colour many such crystals, are missing. r²SCAN misplaces the f levels of Ce, so the transitions from or to them are unreliable.", "The remaining notes are on the crystal's structure and ground state.", "The magnetic order is undecided, since the lowest states are too close to rank with confidence.", "Beside the open 4f shell of trivalent Ce, the gap in r²SCAN usually opens at the 4f levels, and one of this size was typically a third of HSE06's in our tests."]}, "run_times": {"this_property": ["HSE06 single point with band energies, with its SCF unconverged (14 atoms, 3×3×3 k-mesh, bands at 5 k-points, spin-polarised): 28 s on 16 vCPUs (Intel Xeon).", "HSE06 single point with band energies (14 atoms, 3×3×3 k-mesh, bands at 5 k-points, spin-polarised): 3.5 min on 16 vCPUs (Intel Xeon).", "r²SCAN single point with independent-particle optics, 2 runs (14 atoms, 7×7×7 k-mesh, spin-polarised): 1.8 min (1 k-point for the optics, 45 empty bands) and 8.8 min (80 empty bands, k·p interpolation between the k-points) on 16 vCPUs.", "Together these used 3.9 vCPU-hours."]}}